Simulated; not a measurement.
{"formula": "Hf4C3N", "space_group": "R-3m", "property": "Bader charges", "method": {"name": "r²SCAN, with Bader's analysis of the density", "program": "our DFT code", "known_error": "In our tests on over 100 crystals, our DFT code's and VASP's mean charges of an element differed by 0.01 e in the median, and by about 0.3 e at most, in perchlorates, where our DFT code's match a calculation with all the electrons."}, "notes": ["Sites are numbered by element in the order of the structure's list, and are given only where an element's atoms differ by 0.05 e or more.", "A Bader charge is not an oxidation state: in a salt it's usually smaller, and in an alloy it also counts how the atoms share the space.", "Our own script averages the atoms' charges, and gives any maximum of the density on a bond between two like atoms of a non-metal or metalloid to those atoms.", "Electrons between the atoms, as in an electride, count as an atom's unless the density has a maximum there.", "The values leave out spin–orbit coupling."], "structure": {"cell": {"a": 3.266, "c": 31.946}, "sites": [["Hf", "6c", 0, 0, 0.1238], ["Hf", "6c", 0, 0, 0.3745], ["C", "3a", 0, 0, 0], ["C", "6c", 0, 0, 0.2482], ["N", "3b", 0, 0, 0.5]], "relaxed_in": "r²SCAN", "starting_structure": "a calculated one from the Materials Project"}, "values": {"mean_charges_e": {"Hf": 2.08, "C": -2.14, "N": -1.91}, "charges_of_unlike_sites_e": {"Hf1": 2.13, "Hf2": 2.04}, "mean_basin_volumes_Å3": {"Hf": 11.0, "C": 13.8, "N": 13.0}}, "ground_state": {"method": "r²SCAN", "program": "our DFT code", "energy_above_hull_meV_per_atom": 8, "magnetic_order": "none"}, "run_times": {"this_property": ["Our DFT code, r²SCAN single point with Bader charges (8 atoms, 1,024 k-points): 25 s on 4 vCPUs (AMD EPYC)."]}}